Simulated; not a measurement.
{"formula": "Sr2Rh4GaGe3", "space_group": "P-4m2", "property": "plasma frequency and Fermi velocity", "method": {"name": "r²SCAN", "program": "The DFT code and BoltzTraP2 26.3.1", "known_error": "In our tests on 28 metals, its plasma frequencies missed the measured ones by 13% in the median and were mostly too high, most of all in the magnets Fe and FeSn, at 1.7 and 2.6 times the measured."}, "notes": ["BoltzTraP2 interpolated the bands from 126 irreducible k-points. The sums over the Fermi surface are at 300 K, without spin–orbit coupling. The plasma frequency is Drude's, unscreened. All electrons are taken to have one mean free path λ, which isn't calculated. Correlations that make electrons heavier are left out."], "values": {"plasma_frequency_eV": 4.05, "rms_fermi_velocity_1e5_m_per_s": 5.11, "resistivity_times_mean_free_path_1e-16_ohm_m2": 16.0, "lowest_plasma_frequency_eV": 2.94, "highest_plasma_frequency_eV": 4.51, "resistivity_times_mean_free_path_along_best_axis_1e-16_ohm_m2": 12.8, "resistivity_times_mean_free_path_along_worst_axis_1e-16_ohm_m2": 32.3}, "structure": {"cell": {"a": 4.267, "c": 10.274}, "sites": [["Sr", "2g", 0, 0.5, 0.2501], ["Rh", "1a", 0, 0, 0], ["Rh", "1b", 0.5, 0.5, 0], ["Rh", "2g", 0, 0.5, 0.6286], ["Ga", "1c", 0.5, 0.5, 0.5], ["Ge", "1d", 0, 0, 0.5], ["Ge", "2g", 0, 0.5, 0.8764]], "relaxed_in": "r²SCAN", "starting_structure": "a calculated one from the Alexandria database"}, "ground_state": {"method": "r²SCAN", "program": "dft", "energy_above_hull_meV_per_atom": 55, "magnetic_order": "none"}, "notes_on_the_results": {"notes": ["The plasma frequency is 4.51 eV in the ab plane and 2.94 along c, with a root mean square of 4.05. On their own k-mesh, these sums have 0.45 states per eV and atom at the Fermi level.", "The resistivity times λ is 12.8 × 10⁻¹⁶ Ω m² in the ab plane and 32.3 along c, with a harmonic mean of 16.0."]}, "run_times": {"this_property": ["r²SCAN single point with band energies (10 atoms, 256 k-points, bands at 50 k-points): 32 s on 4 vCPUs (AMD EPYC).", "r²SCAN single point with band energies, 2 runs (10 atoms, 256 k-points): 16 s (bands at 126 k-points) and 37 s (bands at 320 k-points) on 16 vCPUs (AMD EPYC).", "BoltzTraP2, band interpolation and Boltzmann transport, 2 runs (10 atoms, 9 bands): 5 s (50 irreducible k-points) and 5 s (126 irreducible k-points) on 4 vCPUs (AMD EPYC).", "Together these used 17 vCPU-minutes."]}}